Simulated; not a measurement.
{"film": "amorphous In–Ga–Zn oxide (In:Ga:Zn = 4:1:1)", "defect": "an oxygen vacancy", "method": "Plane-wave PAW DFT in VASP 6.6.1, with the potentials In_d, Ga_d_GW, Zn, O and H, at 450 eV, in a periodic amorphous cell of about 72 metal atoms, made self-consistent at the one k-point (¼, ¼, ¼). Each run begins with a rough one in PBEsol, which in a charged cell gives a BRMIX warning, as it starts from neutral atoms. Every run is a single point at a structure that r²SCAN relaxed in our DFT code, in a cell that a learned potential had quenched. A defect's structure is a minimum from a search about one site. It needn't be the lowest there, nor its charge the stable one. The cell has one defect for about 100 O, and a uniform background cancels any charge. Its O are matched to the perfect film's by the least movement, which also names any vacant site, and a distance from the defect is from the nearest of that site and its H. r²SCAN and LAK are meta-GGAs, and HSE06 is a screened hybrid. A hyperfine coupling, as ESR or ENDOR sees it, is between the cell's one unpaired electron and a nucleus, with the atoms at rest, scalar relativity and no spin–orbit coupling. It has an isotropic (Fermi contact) part and a dipolar one, and its principal values include both. The core's polarisation is included for O, and left out for the metals. The nuclear g-factors are 5.586 for ¹H, −0.758 for ¹⁷O, 1.231 for ¹¹⁵In, 1.344 for ⁶⁹Ga and 0.350 for ⁶⁷Zn, from PySCF's table. An atom's spin is that within its own sphere, so the atoms' spins add up to less than one, and H's small sphere holds only about 37% of a neutral H atom's. The spread is the share of the atoms over which the spin lies, by the participation ratio of their spins' sizes. The pattern's standard deviation is that in field of all the ESR lines together, resolved splittings included, from the couplings of all the cell's In, Ga and H, taken as those isotopes, over all directions, at a g of 2 and in a much greater field. It isn't one line's width, and where one nucleus gives most of it, ESR may see separate lines. In, Ga and Zn count as bonded to O within 2.65, 2.35 and 2.5 Å, and to H within 2.45, 2.2 and 2.25, and H to O within 1.3.", "film's_making": "The film is modelled by 7 cubic, periodic and stoichiometric cells of 174 atoms, with no surface and no hydrogen of their own. A learned potential cooled each from a melt, at 10 K/ps from 1,900 to 700 K, at no pressure. 1 more of this film's cells was dropped for beginning to crystallise. r²SCAN relaxed the cells to zero pressure, though a cube keeps a shear stress of about 1 GPa, and aged them: it put a vacancy (neutral, and +2) or a proton at each O, or a hydride beside each metal atom, relaxed, undid that and relaxed again, and kept any form that was over 0.04 eV lower with no O–O or metal–metal bond. A wider search can still find lower ones. A sputtered or ALD film isn't made so, and its structure may differ.", "known_errors": "Such a form is almost never the stable one, and many sites have none. Of about 2,100, 99% lay over the mean of the two neighbouring charges in HSE06, and a neutral H atom by 1.7 to 3.2 eV. In eight small radicals in r²SCAN, each element's largest principal values were on average within 3% of those of PySCF with all electrons. In another, whose spin lies in a p orbital of O, r²SCAN's isotropic part there was 50% too large, and HSE06's 4%. At a Zn with spin in its d shell, the core's term that is left out can exceed the isotropic coupling. In six defects' cells in r²SCAN, four k-points moved the largest isotropic coupling by at most 3%, though in three the gap closed, so a larger cell, which wasn't tried, might not hold the electron so. LAK's and HSE06's values are at r²SCAN's structure, and would differ at their own. No second code has repeated a film.", "lab_check": "Against the largest principal values at ten nuclei, of interstitial Zn in ZnSe, H in CaF₂, muonium in MgO and the radicals ZnH, GaO and InO, HSE06's median miss was 5%, with eight within 30%, which passes our bars of 15% and three quarters. r²SCAN's was 5%, and LAK's 6%. But the only Ga and In among them, in GaO and InO, were 46 and 68% too small in HSE06, 30 and 44% in r²SCAN, and 10 and 12% in LAK. We found no measured coupling of a vacancy, or in a film.", "series": "Hyperfine couplings: oxygen vacancies in amorphous In–Ga–Zn oxide (In:Ga:Zn = 4:1:1)", "cell": {"name": "cell 6, site 86", "atoms_with_no_defect": "In48 Ga12 Zn12 O102", "side_Å": 13.17, "film's_density_g/cm³": 6.37}, "charge": "+1", "metals_about_the_vacant_site_in_the_perfect_film": "In3Zn", "atoms_within_4_Å_of_the_defect_or_described_below,_by_their_numbers_in_this_cell,_xyz_in_Å": "the vacant site: 0.00 0.00 0.00; In 13: -0.59 1.49 -1.51; In 46: 0.11 1.66 1.62; Zn 62: -0.57 -2.36 -0.83; In 39: 2.31 -0.65 -0.96; O 161: 1.48 1.12 -1.98; O 162: 0.83 -1.86 -1.99; O 164: 2.77 0.37 0.78; O 73: 0.35 2.99 -0.01; O 114: 1.06 0.27 2.86; O 101: -2.41 -1.03 1.63; O 124: -2.67 1.29 -0.97; O 159: -1.02 0.09 -2.96; Ga 53: 2.28 -0.96 2.13; O 110: 2.31 -2.23 0.72; O 128: -2.44 -1.95 -1.20; In 43: -3.30 0.91 1.13; O 144: -1.94 2.27 2.03; O 151: -0.54 -3.72 0.42; Zn 66: 0.40 -0.81 -3.74; In 26: 2.06 3.05 -1.32; Ga 56: -3.44 -1.89 0.35; In 8: -3.30 3.23 -1.62", "about_this_form": ["In r²SCAN this form's highest filled level lies over the conduction edge or within 0.6 eV of it, so in a larger cell the band may take its electrons."], "electrons": "one more than O²⁻, OH⁻, H⁻ and H₂ need", "energy_over_the_mean_of_the_two_neighbouring_charges'_forms_in_HSE06_in_dft,_which_is_positive_if_this_form_is_never_the_stable_one_eV": 1.0, "spin's_spread": {"r²SCAN": 0.109, "LAK": 0.091, "HSE06": 0.073}, "atom_with_the_most_spin_in_its_sphere": {"r²SCAN": "In 46", "LAK": "In 46", "HSE06": "In 46"}, "nuclei,_which_are_any_H_and_the_atoms_with_the_most_spin_or_contact_density": [{"nucleus": "¹¹⁵In of atom 46", "neighbours": "O at 2.09, 2.11, 2.12 and 2.17 Å; nearest metal In at 3.16 Å", "from_the_defect_Å": 2.32, "in_the_perfect_film": "O at 2.10, 2.15, 2.16, 2.18 and 2.22 Å; nearest metal In at 3.18 Å", "moved_from_there_Å": 0.21, "spin_in_s,_p_and_d": {"r²SCAN": "0.068 0.033 0.006", "LAK": "0.074 0.038 0.005", "HSE06": "0.083 0.034 0.008"}, "isotropic_coupling_MHz": {"r²SCAN": 2109, "LAK": 2162, "HSE06": 2363}, "principal_values_MHz": {"r²SCAN": [2068, 2072, 2186], "LAK": [2113, 2117, 2255], "HSE06": [2317, 2320, 2452]}}, {"nucleus": "¹⁷O of atom 73", "neighbours_(and_how_many_O_each_metal_has)": "Zn at 2.00 Å (4 O), In at 2.12 Å (4 O), In at 2.16 Å (5 O), In at 2.32 Å (5 O)", "from_the_defect_Å": 3.01, "in_the_perfect_film": "Zn at 2.00 Å (4 O), In at 2.14 Å (5 O), In at 2.15 Å (5 O), In at 2.36 Å (6 O)", "moved_from_there_Å": 0.04, "spin_in_s,_p_and_d": {"r²SCAN": "0.011 0.046 0.000", "LAK": "0.012 0.052 0.000", "HSE06": "0.014 0.050 0.000"}, "isotropic_coupling_MHz": {"r²SCAN": -106, "LAK": -110, "HSE06": -125}, "principal_values_MHz": {"r²SCAN": [-97, -97, -125], "LAK": [-100, -101, -129], "HSE06": [-114, -115, -147]}}, {"nucleus": "¹¹⁵In of atom 13", "neighbours": "O at 2.06, 2.11, 2.16, 2.16 and 2.32 Å; nearest metal In at 3.08 Å", "from_the_defect_Å": 2.2, "in_the_perfect_film": "O at 2.06, 2.14, 2.16, 2.20, 2.21 and 2.36 Å; nearest metal In at 3.11 Å", "moved_from_there_Å": 0.1, "spin_in_s,_p_and_d": {"r²SCAN": "0.022 0.016 0.006", "LAK": "0.023 0.019 0.006", "HSE06": "0.028 0.019 0.006"}, "isotropic_coupling_MHz": {"r²SCAN": 658, "LAK": 645, "HSE06": 768}, "principal_values_MHz": {"r²SCAN": [636, 637, 702], "LAK": [618, 619, 698], "HSE06": [741, 742, 819]}}, {"nucleus": "¹⁷O of atom 114", "neighbours_(and_how_many_O_each_metal_has)": "Ga at 1.88 Å (5 O), In at 2.09 Å (4 O), In at 2.11 Å (6 O)", "from_the_defect_Å": 3.06, "in_the_perfect_film": "Ga at 1.87 Å (5 O), In at 2.09 Å (6 O), In at 2.10 Å (5 O)", "moved_from_there_Å": 0.11, "spin_in_s,_p_and_d": {"r²SCAN": "0.005 0.034 0.000", "LAK": "0.006 0.039 0.000", "HSE06": "0.006 0.036 0.000"}, "isotropic_coupling_MHz": {"r²SCAN": -49.5, "LAK": -52.3, "HSE06": -54.4}, "principal_values_MHz": {"r²SCAN": [-42.7, -43.2, -62.7], "LAK": [-45.0, -45.8, -66.1], "HSE06": [-46.8, -47.2, -69.1]}}, {"nucleus": "¹¹⁵In of atom 26", "neighbours": "O at 2.01, 2.12, 2.16, 2.16 and 2.21 Å; nearest metal In at 3.08 Å", "from_the_defect_Å": 3.91, "in_the_perfect_film": "O at 2.02, 2.11, 2.14, 2.16 and 2.23 Å; nearest metal In at 3.11 Å", "moved_from_there_Å": 0.05, "spin_in_s,_p_and_d": {"r²SCAN": "0.007 0.001 0.001", "LAK": "0.006 0.000 0.001", "HSE06": "0.007 0.001 0.001"}, "isotropic_coupling_MHz": {"r²SCAN": 203, "LAK": 165, "HSE06": 205}, "principal_values_MHz": {"r²SCAN": [201, 202, 207], "LAK": [163, 164, 169], "HSE06": [203, 204, 209]}}, {"nucleus": "¹¹⁵In of atom 8", "neighbours": "O at 2.05, 2.11, 2.15, 2.23, 2.30 and 2.62 Å; nearest metal Ga at 3.18 Å", "from_the_defect_Å": 4.9, "in_the_perfect_film": "O at 2.06, 2.10, 2.13, 2.23 and 2.30 Å; nearest metal Ga at 3.17 Å", "moved_from_there_Å": 0.05, "spin_in_s,_p_and_d": {"r²SCAN": "0.004 0.001 0.000", "LAK": "0.004 0.001 0.000", "HSE06": "0.004 0.001 0.000"}, "isotropic_coupling_MHz": {"r²SCAN": 118, "LAK": 97, "HSE06": 111}, "principal_values_MHz": {"r²SCAN": [117, 117, 121], "LAK": [96, 96, 99], "HSE06": [110, 110, 113]}}], "ESR_pattern's_standard_deviation_mT": {"whole": {"r²SCAN": 231.3, "LAK": 234.2, "HSE06": 258.1}, "without_the_nucleus_that_adds_most": {"r²SCAN": 81.3, "LAK": 74.9, "HSE06": 88.2}}, "run_times": ["r²SCAN single point with spin, and hyperfine couplings, in VASP (173 atoms): 2,826 s on 16 vCPUs (AMD EPYC).", "LAK single point with spin, and hyperfine couplings, in VASP (173 atoms): 2,202 s on 16 vCPUs (AMD EPYC).", "HSE06 single point with spin, and hyperfine couplings, in VASP (173 atoms): 4,502 s on 32 vCPUs (AMD EPYC)."]}